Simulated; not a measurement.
{"formula": "PrRe2", "space_group": "P6_3/mmc", "property": "orbital make-up of the electronic states", "method": {"name": "r²SCAN, with Löwdin's projections of the states", "program": "our DFT code", "known_error": "In our tests on 61 crystals, our DFT code and VASP agreed within 0.05 eV on a centre and 1 point on a share nine times in ten, but another choice of orbitals often changes a share by 10 to 60% of itself, and typically moves a centre by 0.1 eV, or by 0.3 for an early metal's d and 0.7 for a metal's p."}, "notes": ["Our DFT code projects the states on free atoms' orbitals, made orthogonal by Löwdin's method, and our own script averages over energy, so counts and shares are approximate.", "A shell's centre is the mean energy of the middle 80% of its filled states, over all its element's atoms, and its marks are the means around their 10% and 90% points. Its count includes its share of the bonds, so a formally empty shell has one too.", "Energies are from the Fermi level, and states are counted down to −12 eV, or −17 for Pr 5d. A shell may have gaps between its marks, so its centre is a mean and needn't be a level. Weight in a distant band can pull a mark far out, and the centre too.", "Densities of states are of both spins, and are converged to about 5%, except beside narrow peaks and in dips. Those at the Fermi level are averaged over about 0.1 eV, so beside a steep edge they take in its tail.", "The rest of the states lies in shells that aren't named, such as most elements' outer s, or in no orbital, as between the atoms. Most metals' empty p shells aren't projected on, so their neighbours' counts and shares take in part of that weight.", "The d shell of Pr is wide enough to take in part of the neighbours' states, so its weight in the filled states and at the Fermi level can be too high.", "These states are calculated without spin–orbit coupling, which would split Re 5d.", "The remaining notes are on the crystal's structure and ground state.", "Pr is calculated as trivalent, with its 4f electrons held in the core, so their moment and levels are left out. Its PAW file is pslibrary's, regenerated with an added f projector that was set by agreement with VASP.", "The ground state's values with spin–orbit coupling are our DFT code's without it, plus the changes that VASP finds in r²SCAN, since our DFT code can't add it with our PAW files that hold 4f electrons in the core."], "structure": {"cell": {"a": 5.523, "c": 8.93}, "sites": [["Pr", "4f", "1/3", "2/3", 0.0622], ["Re", "2a", 0, 0, 0], ["Re", "6h", 0.8306, 0.6612, 0.25]], "relaxed_in": "r²SCAN", "starting_structure": "a calculated one from the Materials Project"}, "values": {"filled_shells": {"Pr 5d": {"electrons_per_atom": 2.4, "centre_eV": -2.41, "lower_mark_eV": -4.9, "upper_mark_eV": -0.6}, "Re 5d": {"electrons_per_atom": 5.9, "centre_eV": -2.55, "lower_mark_eV": -4.5, "upper_mark_eV": -0.8}}, "states_at_the_fermi_level_per_eV_per_atom": 0.75, "mean_states_per_eV_per_atom_in_ranges_from_the_fermi_level": {"−1.5 to 0 eV": 0.89, "−0.3 to 0 eV": 0.45, "0 to 0.3 eV": 1.08, "0 to 1.5 eV": 0.93}, "shares_at_the_fermi_level_percent": {"Re 5d": 76, "Pr 5d": 15, "the rest": 9}, "states_at_the_fermi_level_per_eV_per_atom_of_its_element": {"Pr 5d": 0.33, "Re 5d": 0.85}}, "ground_state": {"method": "r²SCAN", "program": "our DFT code", "energy_above_hull_meV_per_atom": 86, "magnetic_order_without_4f_moments": "none"}, "notes_on_the_results": {"notes": ["Within 1.5 eV of the Fermi level the density of states, per eV and atom and averaged over about 0.1 eV, is highest (1.16) at +0.60 eV. It stays above half of that from −0.08 to +1.38 eV. Within 1.5 eV of the Fermi level it is lowest (0.42) at −0.15 eV."]}, "run_times": {"this_property": ["Our DFT code, r²SCAN single point with density of states (12 atoms, 256 k-points, 1,568-point k-mesh for the density of states): 24 s on 16 vCPUs (AMD EPYC)."]}}